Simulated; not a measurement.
{"formula": "SiC", "space_group": "R3m", "property": "point defect", "of": {"defect": "Ti on Si's site", "site": ["Si", "3a", 0, 0, 0.6191]}, "method": {"name": "r²SCAN supercell at one k-point, searched from several starting structures in PBEsol, corrected for its size, and set against HSE06's band edges", "program": "VASP 6.6.1, with our DFT code for the band edges and the permittivity, and pydefect 0.10.1 for the correction", "known_error": "This sort of defect wasn't checked systematically, but donors' levels deeper than 0.1 eV were 0.4 eV from measured ones on average, and anion vacancies' 0.6 eV; formation energies were 0.5 eV off for Schottky and Frenkel pairs, nearly all in halides, and a like calculation of neutral oxygen vacancies was 0.8 eV off."}, "notes": ["Where Ti has a partly filled d or f shell, its levels are less sure, since r²SCAN misplaces such a shell.", "An electron that might trap itself beside it wasn't sought. Only the nearest neighbours are listed, so longer bonds may be left out. HSE06 often makes so wide a gap too narrow, by a few tenths of an eV or, in the widest, by over 2 eV, so levels may lie further from one edge or both than is given, and one just inside the true gap may be missed. The edges' error also passes into the formation energies of charged states, and of those with a shallow or localised carrier.", "The remaining notes are on the crystal's structure and ground state.", "The gap in r²SCAN is typically 20 to 30% too narrow, by our tests."], "structure": {"cell": {"a": 3.079, "c": 52.864}, "sites": [["Si", "3a", 0, 0, 0], ["Si", "3a", 0, 0, 0.0953], ["Si", "3a", 0, 0, 0.2381], ["Si", "3a", 0, 0, 0.381], ["Si", "3a", 0, 0, 0.5238], ["Si", "3a", 0, 0, 0.6191], ["Si", "3a", 0, 0, 0.8095], ["C", "3a", 0, 0, 0.0357], ["C", "3a", 0, 0, 0.131], ["C", "3a", 0, 0, 0.2739], ["C", "3a", 0, 0, 0.4168], ["C", "3a", 0, 0, 0.5595], ["C", "3a", 0, 0, 0.6548], ["C", "3a", 0, 0, 0.8453]], "relaxed_in": "r²SCAN", "starting_structure": "a calculated one from the Materials Project"}, "values": {"host_band_gap_eV": 2.74, "stable_charges": [0], "transition_levels": [], "formation_energy_with_fermi_level_at_valence_band_top_eV": {"0": 2.23}, "formation_energy_with_fermi_level_in_mid_gap_eV": 2.23, "growth_for_these_energies": {"favours_the_defect": "most", "chemical_potentials_from_elements_at_0_K_eV": {"Ti": -1.5, "Si": -0.14}, "in_equilibrium_with": ["solid TiC from the Materials Project"]}}, "ground_state": {"method": "r²SCAN", "program": "our DFT code", "energy_above_hull_meV_per_atom": 0, "magnetic_order": "none"}, "notes_on_the_results": {"notes": ["Charges from +2 to −2 were calculated, in a supercell of 126 atoms whose images lie 9.2 Å apart. There, at one mean-value k-point, away from Γ, VASP relaxed 17 defect structures with PBEsol, and then, with r²SCAN, the best at each charge that the defect held. A relaxation stops, often at its first step in the second functional, once it is predicted to gain under 4 meV more in the first or 8 meV in the second, and that gain is counted. One that runs out of steps may have up to 50 meV left. The size correction (after Kumagai and Oba) uses a static permittivity of 9.8 to 10.2 by axis. Of three sites it is on the one that is lowest at a charge of 0, by 0.06 and 0.08 eV in PBEsol. Its other charges were started only there, and on another site its levels may differ. Of the seven sites that Si has, only three were calculated.", "Aligned by the mean electrostatic potential, HSE06's valence-band top lies 0.49 eV below r²SCAN's, and its conduction-band bottom 0.02 eV above r²SCAN's, whose gap is 2.22 eV with the supercell's settings. Unless it is said below, a deep level stays put while those edges move, so its depth changes by that edge's shift.", "The defect is neutral at every Fermi level, with no level in the gap.", "At a charge of 0, it has 4 C at 1.98 to 2.02 Å, where Si had 4 C at 1.89 Å."]}, "run_times": {"this_property": ["Our DFT code, r²SCAN single point (14 atoms, 64 k-points): 6 s on 4 vCPUs (AMD EPYC).", "Our DFT code, HSE06 single point with band energies (14 atoms, 64 k-points, bands at 1 k-point): 23 s on 16 vCPUs (AMD EPYC).", "Our DFT code, r²SCAN single point with band energies (14 atoms, 169 k-points, bands at 4 k-points): 10 s on 4 vCPUs (AMD EPYC).", "Our DFT code, r²SCAN DFPT Γ-point phonons, permittivity and Born charges with their ground state (14 atoms, 64 k-points, further k-points of its own for the field's response): 23 s on 16 vCPUs (AMD EPYC).", "pydefect, finite-size charge corrections, 15 runs: 2 to 11 s each on 4 vCPUs (AMD EPYC), summing to 59 s.", "Its runs, timed or not, include those on the perfect crystal, and any on an element, but not those behind its hull of competing phases."]}}